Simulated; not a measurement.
{"formula": "GdCo3P2", "space_group": "Pmmn", "property": "Bader charges", "method": {"name": "r²SCAN, with Bader's analysis of the density", "program": "our DFT code", "known_error": "In our tests on over 100 crystals, our DFT code's and VASP's mean charges of an element differed by 0.01 e in the median, and by about 0.3 e at most, in perchlorates, where our DFT code's match a calculation with all the electrons."}, "notes": ["Sites are numbered by element in the order of the structure's list, and are given only where an element's atoms differ by 0.05 e or more.", "A Bader charge is not an oxidation state: in a salt it's usually smaller, and in an alloy it also counts how the atoms share the space.", "Our own script averages the atoms' charges, and gives any maximum of the density on a bond between two like atoms of a non-metal or metalloid to those atoms.", "The remaining notes are on the crystal's structure and ground state.", "r²SCAN puts the magnetic metals Cr, Fe and Co too low in energy beside many of their compounds, so one that has been made can seem unstable, most of all where that element is among its competing phases.", "r²SCAN can give a metal moments that are too large, or that the real one lacks, and can choose the wrong order."], "caution": "Some of these results are doubtful; see the notes after them.", "values": {"mean_charges_e": null}, "structure": {"origin_choice": 2, "cell": {"a": 3.712, "b": 10.449, "c": 12.169}, "sites": [["Gd", "2a", 0.25, 0.25, 0.0219], ["Gd", "4e", 0.25, 0.0674, 0.2935], ["Co", "2a", 0.25, 0.25, 0.4874], ["Co", "2b", 0.25, 0.75, 0.3462], ["Co", "2b", 0.25, 0.75, 0.7966], ["Co", "4e", 0.25, 0.1314, 0.7885], ["Co", "4e", 0.25, 0.5476, 0.0701], ["Co", "4e", 0.25, 0.5833, 0.5047], ["P", "2b", 0.25, 0.75, 0.1588], ["P", "2b", 0.25, 0.75, 0.6167], ["P", "4e", 0.25, 0.0965, 0.6054], ["P", "4e", 0.25, 0.5577, 0.8856]], "relaxed_in": "r²SCAN", "starting_structure": "a calculated one from the Open Quantum Materials Database"}, "ground_state": {"method": "r²SCAN", "program": "our DFT code", "energy_above_hull_meV_per_atom": 8, "magnetic_order": "ferrimagnetic", "kind_of_order_is_decided_in_this_method": false}, "notes_on_the_results": {"notes": ["A run for this analysis departs from the ground state's: a moment differs by 14.04 μB. So one of the two isn't converged, or they are in different states. For that reason its figures, which follow, don't count as the crystal's values.", "Bader charges, in e, as each element's mean: Gd +1.55, Co +0.02 and P −0.81.", "Where an element's atoms differ, their charges by site are: Co1 +0.02, Co2 +0.40, Co3 −0.45, Co4 +0.08, Co5 −0.01, Co6 +0.05, P1 −0.83, P2 −0.82, P3 −0.71 and P4 −0.90.", "The atoms' regions have mean volumes, in Å³, of: Gd 15.0, Co 11.2 and P 15.0.", "The remaining notes are on the crystal's structure and ground state.", "The magnetic order is undecided, since the lowest states are too close to rank with confidence."]}, "run_times": {"this_property": ["Our DFT code, r²SCAN single point with Bader charges (36 atoms, 224 k-points, spin-polarised): 17 min on 16 vCPUs (Intel Xeon)."]}}